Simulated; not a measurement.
{"formula": "Y3Co2Ga4", "space_group": "C2/m", "property": "relaxed structure and formation energy", "method": {"name": "r²SCAN", "program": "dft", "known_error": "On magnetic metals in our tests, it missed measured formation enthalpies by 0.08 eV per atom and volumes by 2% on average. Its competing phases and elements may have used any of our builds. Put on one zero, their energies agreed within 0.13 meV per atom in nine of ten, but about one magnetic run in fifty ended in another state."}, "notes": ["A learned potential took the relaxation's first steps, and DFT finished it. No distortion of lower symmetry was looked for, except any that an order of spins or orbitals brings, so the crystal may be unstable against one.", "The hull is built from a list of measured and predicted phases of these elements, in the same method. Most of those were relaxed by a learned potential and then loosely by DFT, which in a few left the potential's cell as it was.", "In our tests the cohesive energies of 22 transition metals missed by 0.4 eV per atom on average, and a compound carries its elements' errors in proportion.", "The states at the Fermi level are averaged over about 0.1 eV.", "A label such as Y1 counts that element's sites, in the structure's order.", "The formation energy is relative to hcp Y (ferromagnetic in r²SCAN, unlike the real metal; the moments lower that metal by about 40 meV per Y atom), ferromagnetic fcc Co (lower in r²SCAN than its usual form) and α-Ga.", "Our list of phases has no other structure of this formula, so none was compared.", "r²SCAN puts the magnetic metals Cr, Fe and Co too low in energy beside many of their compounds, so one that has been made can seem unstable, most of all where that element is among its competing phases. In our tests, the formation energies of CoSb, Co₂P, Zr₂Co, HfCo₂, FeGe, FeSi and Cr₃Si lay about 0.1 to 0.2 eV per atom above measured ones, but those of Pt's alloys with Cr or Fe (CrPt₃, FePt, FePt₃ and Fe₃Pt) lay about as far below.", "r²SCAN can give a metal moments that are too large, or that the real one lacks, and can choose the wrong order."], "caution": "Some of these results are doubtful; see the notes after them.", "values": {"formation_energy_eV_per_atom": -0.564, "energy_above_hull_meV_per_atom": 33, "cohesive_energy_eV_per_atom": 4.25, "band_gap_eV": 0.0, "states_at_fermi_level_per_eV_per_atom": 0.53, "unenhanced_sommerfeld_coefficient_mJ_per_K2_per_mol_of_atoms": 1.25, "density_g_per_cm3": 6.28, "volume_Å3_per_atom": 19.49, "magnetic_order": "antiferromagnetic", "kind_of_order_is_decided_in_this_method": true, "net_moment_μB_per_formula_unit": 0.0, "dimensions_of_bonding": 3, "is_polar": false, "nearest_neighbours_Å": {"Co–Ga": 2.39, "Y–Co": 2.97, "Y–Ga": 3.0}, "neighbours": {"Y1": "8 Ga (4 at 3.07, 2 at 3.18 and 2 at 3.23 Å)", "Y2": "4 Co (1 at 2.97, 2 at 3.00 and 1 at 3.19 Å), 8 Ga at 3.00 to 3.18 Å and 1 Y at 3.46 Å", "Co": "4 Ga (2 at 2.39, 1 at 2.42 and 1 at 2.52 Å) and 4 Y (1 at 2.97, 2 at 3.00 and 1 at 3.19 Å)", "Ga1": "3 Co (2 at 2.39 and 1 at 2.52 Å), 1 Ga at 2.91 Å and 6 Y at 3.06 to 3.23 Å", "Ga2": "1 Co at 2.42 Å, 2 Ga at 2.63 Å and 6 Y at 3.00 to 3.18 Å"}, "shortest_distances_of_other_pairs_Å": {"Co–Co": 3.22}, "lowest_mixture_of_other_formulas": [{"formula": "YGa", "space_group": "Cmcm", "share_of_atoms": 0.444, "formation_energy_eV_per_atom": -0.764, "structure_is_from": "the Materials Project"}, {"formula": "YGa2", "space_group": "P6/mmm", "share_of_atoms": 0.333, "formation_energy_eV_per_atom": -0.773, "structure_is_from": "the Materials Project"}, {"formula": "Co", "share_of_atoms": 0.222}], "energy_above_that_mixture_meV_per_atom": 33}, "structure": {"cell": {"a": 10.523, "b": 4.249, "c": 8.198, "beta": 106.82}, "sites": [["Y", "2a", 0, 0, 0], ["Y", "4i", 0.3717, 0, 0.3115], ["Co", "4i", 0.3175, 0, 0.647], ["Ga", "4i", 0.1013, 0, 0.4112], ["Ga", "4i", 0.28, 0, 0.9244]], "relaxed_in": "r²SCAN", "before_relaxation": {"source": "a calculated one from the Open Quantum Materials Database", "space_group": "C2/m", "cell": {"a": 10.564, "b": 4.242, "c": 8.116, "beta": 106.75}, "sites": [["Y", "2a", 0, 0, 0], ["Y", "4i", 0.375, 0, 0.3109], ["Co", "4i", 0.3143, 0, 0.6375], ["Ga", "4i", 0.1014, 0, 0.406], ["Ga", "4i", 0.2815, 0, 0.92]]}}, "notes_on_the_results": {"notes": ["The relaxed crystal is itself among the listed phases, one from OQMD.", "In its magnetic order, a distortion shifts atoms by up to 0.03 Å, which is averaged out in the structure that is given."]}, "run_times": {"relaxation_and_ground_state": ["The learned potential PET-OMat, first guess at the structure, which DFT may not use (9 atoms): 8 s on 4 vCPUs (AMD EPYC).", "r²SCAN single point, 2 runs (9 atoms): 14 s (60 k-points, spin-polarised) and 17 s (240 k-points, light settings) on 4 vCPUs (AMD EPYC).", "r²SCAN single point, 17 runs (spin-polarised): from 11 s (9 atoms, 240 k-points, light settings) to 79 s (18 atoms, 240 k-points) on 16 vCPUs (AMD EPYC), summing to 7.4 min.", "r²SCAN relaxation, 4 runs (spin-polarised): from 30 s to 90 s (both of those: 9 atoms, 240 k-points, 6 steps) on 16 vCPUs (AMD EPYC), summing to 4.2 min.", "r²SCAN single point with band energies (18 atoms, 240 k-points, bands at 370 k-points, spin-polarised): 2.9 min on 16 vCPUs (AMD EPYC).", "Together these used 3.9 vCPU-hours."]}}